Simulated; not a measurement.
{"material": "Zn on Ga₂AsP(110)", "family": "semiconductors under one contact", "design": {"semiconductor": "Ga2AsP", "face": "(110)", "contact": "Zn"}, "name": "Zn on Ga₂AsP(110)", "semiconductor": "Ga2AsP", "semiconductor_face": "(110)", "contact": "Zn", "contact_structure": "hcp", "contact_space_group": "P6_3/mmc", "spin": "none, so any magnetic order is left out", "terminating_element": null, "segregated_element": null, "method": "Periodic cells of alternating semiconductor and contact, each with two interfaces and its own orientation of the contact, which takes the strain. The learned potential PET-MAD chose each cell's endings and arrangement. Our DFT code then relaxed all but the semiconductor's middle in r²SCAN (PAW, 480 eV). A barrier joins r²SCAN's Fermi level to the bulk's HSE06 band edges through the electrostatic potential in that middle, with spin–orbit coupling in the valence edge. It and the interface energy are means of the cell's two interfaces. The interface energy is against the bulk semiconductor and the strained contact, whose strain energy is the learned potential's, at the chemical potentials given, which are in the middle of any range that is left free, and against the pure element for any added atoms. That with no reservoir has each cell at the potentials that favour it least, of those that the two crystals allow with the difference between the two mixed elements held as given. A relaxation has settled once its forces are under 0.12 eV/Å and the next step promises under 0.03 eV, or once they are under 0.35 eV/Å and two steps have gained under 0.03 eV.", "check_against_measurements": {"summary": "The calculated electron barriers were compared with 84 published values, for cleanly laid metals and a few silicides on 16 semiconductors, and their difference between two semiconductors under one contact was 0.42 eV off (root mean square), or 0.38 eV without two partly finished cases. Diamond, SiC, GaN and ZnO were then set aside, as their barriers had been 0.6 to 1.2 eV off in separate checks of changing the contact, and on the other eleven it was 0.30 eV off, against 0.58 eV for predicting none, with barriers that were 0.16 eV too low on average, and nearly 0.4 eV on ZnS, ZnTe and CdTe. The difference between two contacts on one III–V crystal was worse than predicting none, and so was that between two nitrides or other such compounds on Si or Ge. On Ge, counting a later comparison, six of the seven contacts that were calculated under 0.35 eV measure 0.49 to 0.60. The ordered alloys, InAs, GaSb, AlSb, AlP, BP, BAs, BeTe, CdSe, the polar faces of CdS, compound contacts on any of these but Si and Ge, hole barriers, interface energies and the effect of changing the face are unchecked.", "properties": {"electron barrier": {"bar": "missed, with an error in a change of 0.42 eV, against a bar of 0.40 and 1.50 for predicting no change, once two partly finished cases are counted", "least_change_taken_as_resolved": "0.45 eV"}}, "failed": {"a barrier's change between two contacts on one III–V crystal": "an error in a change of 0.22 eV, against a bar of 0.40 and 0.17 for predicting no change", "a barrier's change between two nitrides or other such compounds on Si or Ge": "an error in a change of 0.36 eV, against a bar of 0.40 and 0.26 for predicting no change"}}, "notes": ["arsenic's chemical potential is against its layers as r²SCAN relaxed them, which lie much further apart than in grey arsenic", "every interface is clean and at 0 K; the search lets the outer 3 to 4 Å of each crystal mix, which for a reactive metal can take up most or all of the contact, as that may be only 11 Å thick", "the search is short and can miss the lowest arrangement, and the barriers have no image lowering or band bending", "the k-mesh is shifted to leave out the zone's centre, so states at a band's very edge aren't sampled; a negative barrier means that the Fermi level lies in the band, and its size is rough", "VASP supplied the band edges' small steps from the k-mesh to the true extrema, and the spin–orbit shift", "the two mixed elements' chemical potentials differ as the energies of formation of GaAs and GaP do, or as nearly as the contact allows", "Ga₂AsP is an ordered crystal, which stands for the alloy with equal parts"], "caution": "Some of these results are doubtful; see the notes after them.", "electron_barrier_eV": 1.14, "hole_barrier_eV": 0.67, "hse06_band_gap_eV": 1.81, "interface_energy_J_per_m2": 0.76, "interface_energy_with_no_reservoir_J_per_m2": 0.83, "values_are": "means over the cells", "cells_without_a_result": 0, "barrier_standard_error_eV": 0.07, "barrier_standard_error_is": "from the 0.14 eV by which such a contact's cells usually scatter", "chemical_potentials_against_the_elements_eV": {"Ga": -0.44, "As": -0.44, "P": -0.59, "Zn": 0.0}, "cells": [{"contact_face": "(10-10)", "contact_strains_percent": [6.0, -1.7], "area_angstrom2": 65.6, "formula": "As21Ga37P18Zn60", "electron_barrier_eV": 1.06, "hole_barrier_eV": 0.75, "interface_energy_J_per_m2": 0.71, "k_mesh": [6, 2, 1], "largest_force_eV_per_angstrom": 0.078, "relaxation_settled": true, "thickest_mixed_layer_angstrom": 0.2, "contact_atoms": 60, "contact_atoms_over_3.6_angstrom_from_the_semiconductors": 41, "structure_from_the_learned_potential": {"lattice_angstrom": [[0.0, 5.561, 0.0], [-11.791, 0.0, 0.0], [3.953, 1.407, 38.68]], "species": ["Zn", "Zn", "Zn", "Zn", "Zn", "Zn", "Zn", "Zn", "Zn", "Zn", "Zn", "Zn", "Zn", "Zn", "Zn", "Zn", "Zn", "Zn", "Zn", "Ga", "As", "As", "Ga", "As", "Zn", "P", "P", "P", "Ga", "Ga", "Ga", "Ga", "Ga", "Ga", "As", "As", "As", "Ga", "P", "Ga", "P", "Ga", "P", "As", "Ga", "As", "Ga", "As", "Ga", "Ga", "P", "Ga", "P", "Ga", "P", "As", "Ga", "As", "Ga", "As", "Ga", "Ga", "P", "Ga", "P", "Ga", "P", "As", "Ga", "As", "Ga", "As", "Ga", "Ga", "P", "Ga", "P", "Ga", "P", "As", "As", "As", "Ga", "Ga", "Ga", "Ga", "Ga", "Ga", "P", "P", "P", "Zn", "As", "As", "Ga", "As", "Ga", "Zn", "Zn", "Zn", "Zn", "Zn", "Zn", "Zn", "Zn", "Zn", "Zn", "Zn", "Zn", "Zn", "Zn", "Zn", "Zn", "Zn", "Zn", "Zn", "Zn", "Zn", "Zn", "Zn", "Zn", "Zn", "Zn", "Zn", "Zn", "Zn", "Zn", "Zn", "Zn", "Zn", "Zn", "Zn", "Zn", "Zn", "Zn", "Zn"], "cartesian_positions_angstrom": [[-9.451, 2.568, -16.249], [-2.169, 2.58, -16.181], [-11.694, 1.166, -16.166], [-6.916, 2.899, -16.063], [-4.486, 1.236, -16.026], [-6.764, 5.539, -15.953], [-11.657, 3.914, -16.129], [-2.164, 5.389, -16.007], [-9.406, 5.347, -15.972], [-4.539, 3.949, -15.92], [-10.752, 2.206, -14.037], [-5.961, 1.395, -13.93], [-1.404, 3.938, -14.006], [-8.244, 2.458, -13.918], [-1.367, 1.195, -13.887], [-3.634, 2.484, -13.86], [-10.841, 5.256, -13.901], [-3.718, 5.464, -13.866], [-8.135, 5.407, -13.816], [-5.912, 2.718, -11.797], [-11.74, 4.226, -11.848], [-3.985, 4.224, -11.817], [-9.798, 2.709, -11.726], [-7.854, 4.205, -11.759], [-1.993, 2.76, -11.72], [-1.96, 1.401, -9.848], [-5.883, 1.407, -9.821], [-9.823, 1.374, -9.806], [-0.017, 5.639, -9.824], [-3.914, 5.632, -9.804], [-7.844, 5.638, -9.78], [-1.961, 2.715, -7.866], [-5.884, 2.738, -7.845], [-9.825, 2.744, -7.851], [-0.003, 4.163, -7.884], [-3.92, 4.165, -7.866], [-7.852, 4.166, -7.851], [-7.86, 0.05, -5.889], [-9.828, 1.388, -5.897], [-3.924, 0.044, -5.896], [-5.891, 1.385, -5.892], [-0.001, 0.039, -5.904], [-1.961, 1.388, -5.896], [-7.861, 4.171, -3.931], [-9.826, 2.732, -3.931], [-3.93, 4.171, -3.931], [-5.896, 2.732, -3.931], [0.0, 4.171, -3.931], [-1.965, 2.732, -3.931], [-7.861, 0.049, -1.965], [-9.826, 1.39, -1.965], [-3.93, 0.049, -1.965], [-5.896, 1.39, -1.965], [0.0, 0.049, -1.965], [-1.965, 1.39, -1.965], [-7.861, 4.171, 0.0], [-9.826, 2.732, 0.0], [-3.93, 4.171, 0.0], [-5.896, 2.732, 0.0], [0.0, 4.171, 0.0], [-1.965, 2.732, 0.0], [-7.861, 0.049, 1.965], [-9.826, 1.39, 1.965], [-3.93, 0.049, 1.965], [-5.896, 1.39, 1.965], [0.0, 0.049, 1.965], [-1.965, 1.39, 1.965], [-7.861, 4.171, 3.931], [-9.826, 2.732, 3.931], [-3.93, 4.171, 3.931], [-5.896, 2.732, 3.931], [0.0, 4.171, 3.931], [-1.965, 2.732, 3.931], [-7.865, 0.042, 5.895], [-9.832, 1.384, 5.894], [-3.935, 0.039, 5.901], [-5.899, 1.384, 5.889], [-0.004, 0.042, 5.9], [-1.969, 1.385, 5.894], [-7.869, 4.159, 7.859], [-3.938, 4.153, 7.869], [-11.793, 4.171, 7.88], [-9.836, 2.732, 7.853], [-1.963, 2.736, 7.849], [-5.904, 2.716, 7.853], [-7.875, 5.643, 9.778], [-3.956, 5.635, 9.795], [-11.787, 5.613, 9.843], [-1.969, 1.364, 9.803], [-9.841, 1.413, 9.839], [-5.908, 1.387, 9.821], [-5.944, 2.751, 11.68], [-7.91, 4.238, 11.782], [-3.908, 4.22, 11.81], [-1.981, 2.705, 11.712], [-0.011, 4.197, 11.863], [-9.837, 2.726, 11.823], [-3.184, 5.389, 13.837], [-0.462, 5.35, 13.946], [-7.8, 5.491, 13.851], [-10.104, 1.334, 13.908], [-7.826, 2.502, 13.85], [-5.545, 1.252, 13.903], [-5.474, 4.012, 13.94], [-0.716, 2.361, 13.957], [-3.24, 2.329, 13.976], [-1.975, 5.347, 16.062], [-9.385, 5.298, 15.897], [-11.53, 1.161, 16.076], [-7.117, 3.968, 15.948], [-9.331, 2.61, 16.157], [-4.666, 5.497, 16.006], [-11.549, 3.871, 15.981], [-4.661, 2.679, 16.067], [-7.036, 1.21, 16.125], [-2.005, 2.607, 16.234], [-5.566, 4.033, 18.062], [-3.363, 5.42, 18.252], [-7.778, 2.587, 18.265], [-10.174, 1.191, 18.288], [-1.09, 1.201, 18.283], [-7.834, 5.381, 18.22], [-5.538, 1.201, 18.279], [-10.195, 4.024, 18.21], [-1.117, 3.991, 18.249], [-3.404, 2.61, 18.335], [-6.913, 4.002, 20.302], [-4.226, 4.058, 20.3], [-9.288, 2.589, 20.35], [-11.544, 1.219, 20.526], [-1.959, 5.429, 20.477], [-9.282, 5.387, 20.394], [-6.863, 1.199, 20.476], [-11.563, 4.014, 20.429], [-1.975, 2.644, 20.482], [-4.202, 1.276, 20.497]]}, "structure_relaxed_in_r2scan": {"lattice_angstrom": [[0.0, 5.561, 0.0], [-11.791, 0.0, 0.0], [3.994, 1.429, 38.498]], "species": ["Zn", "Zn", "Zn", "Zn", "Zn", "Zn", "Zn", "Zn", "Zn", "Zn", "Zn", "Zn", "Zn", "Zn", "Zn", "Zn", "Zn", "Zn", "Zn", "Ga", "As", "As", "Ga", "As", "Zn", "P", "P", "P", "Ga", "Ga", "Ga", "Ga", "Ga", "Ga", "As", "As", "As", "Ga", "P", "Ga", "P", "Ga", "P", "As", "Ga", "As", "Ga", "As", "Ga", "Ga", "P", "Ga", "P", "Ga", "P", "As", "Ga", "As", "Ga", "As", "Ga", "Ga", "P", "Ga", "P", "Ga", "P", "As", "Ga", "As", "Ga", "As", "Ga", "Ga", "P", "Ga", "P", "Ga", "P", "As", "As", "As", "Ga", "Ga", "Ga", "Ga", "Ga", "Ga", "P", "P", "P", "Zn", "As", "As", "Ga", "As", "Ga", "Zn", "Zn", "Zn", "Zn", "Zn", "Zn", "Zn", "Zn", "Zn", "Zn", "Zn", "Zn", "Zn", "Zn", "Zn", "Zn", "Zn", "Zn", "Zn", "Zn", "Zn", "Zn", "Zn", "Zn", "Zn", "Zn", "Zn", "Zn", "Zn", "Zn", "Zn", "Zn", "Zn", "Zn", "Zn", "Zn", "Zn", "Zn", "Zn"], "cartesian_positions_angstrom": [[-9.431, 2.657, -16.183], [-2.171, 2.595, -16.093], [-11.731, 1.158, -16.114], [-6.866, 2.82, -16.056], [-4.503, 1.214, -16.011], [-6.783, 5.483, -15.964], [-11.678, 3.92, -16.094], [-2.176, 5.396, -16.0], [-9.442, 5.387, -15.962], [-4.507, 3.957, -15.955], [-10.796, 2.284, -14.035], [-5.985, 1.334, -13.93], [-1.391, 3.979, -13.989], [-8.247, 2.455, -13.914], [-1.368, 1.212, -13.878], [-3.668, 2.5, -13.881], [-10.852, 5.35, -13.884], [-3.695, 5.472, -13.88], [-8.174, 5.421, -13.798], [-5.905, 2.69, -11.834], [-11.717, 4.216, -11.855], [-3.976, 4.218, -11.839], [-9.779, 2.695, -11.725], [-7.845, 4.192, -11.758], [-1.985, 2.736, -11.734], [-1.956, 1.402, -9.838], [-5.878, 1.408, -9.819], [-9.816, 1.367, -9.79], [-0.013, 5.638, -9.837], [-3.912, 5.638, -9.817], [-7.833, 5.634, -9.787], [-1.96, 2.719, -7.868], [-5.883, 2.736, -7.853], [-9.823, 2.74, -7.851], [-0.0, 4.165, -7.887], [-3.918, 4.166, -7.873], [-7.851, 4.165, -7.852], [-7.857, 0.051, -5.894], [-9.826, 1.387, -5.892], [-3.924, 0.045, -5.902], [-5.889, 1.387, -5.892], [0.001, 0.041, -5.909], [-1.961, 1.388, -5.894], [-7.861, 4.171, -3.931], [-9.826, 2.732, -3.931], [-3.93, 4.171, -3.931], [-5.896, 2.732, -3.931], [0.0, 4.171, -3.931], [-1.965, 2.732, -3.931], [-7.861, 0.049, -1.965], [-9.826, 1.39, -1.965], [-3.93, 0.049, -1.965], [-5.896, 1.39, -1.965], [0.0, 0.049, -1.965], [-1.965, 1.39, -1.965], [-7.861, 4.171, 0.0], [-9.826, 2.732, 0.0], [-3.93, 4.171, 0.0], [-5.896, 2.732, 0.0], [0.0, 4.171, 0.0], [-1.965, 2.732, 0.0], [-7.861, 0.049, 1.965], [-9.826, 1.39, 1.965], [-3.93, 0.049, 1.965], [-5.896, 1.39, 1.965], [0.0, 0.049, 1.965], [-1.965, 1.39, 1.965], [-7.861, 4.171, 3.931], [-9.826, 2.732, 3.931], [-3.93, 4.171, 3.931], [-5.896, 2.732, 3.931], [0.0, 4.171, 3.931], [-1.965, 2.732, 3.931], [-7.865, 0.04, 5.904], [-9.829, 1.386, 5.902], [-3.935, 0.04, 5.908], [-5.9, 1.384, 5.893], [-0.002, 0.043, 5.908], [-1.967, 1.385, 5.897], [-7.869, 4.158, 7.875], [-3.94, 4.153, 7.878], [-11.792, 4.167, 7.887], [-9.835, 2.727, 7.871], [-1.966, 2.731, 7.86], [-5.904, 2.713, 7.868], [-7.87, 5.646, 9.808], [-3.956, 5.624, 9.823], [-11.781, 5.608, 9.857], [-1.966, 1.35, 9.804], [-9.839, 1.414, 9.859], [-5.904, 1.39, 9.83], [-5.956, 2.711, 11.731], [-7.909, 4.242, 11.822], [-3.906, 4.188, 11.831], [-1.984, 2.685, 11.723], [-0.029, 4.183, 11.893], [-9.834, 2.712, 11.878], [-3.211, 5.419, 13.83], [-0.519, 5.402, 13.933], [-7.823, 5.451, 13.924], [-10.108, 1.3, 13.937], [-7.799, 2.47, 13.867], [-5.536, 1.253, 13.924], [-5.51, 4.015, 13.991], [-0.699, 2.389, 13.989], [-3.237, 2.346, 14.003], [-1.986, 5.382, 16.045], [-9.38, 5.318, 15.975], [-11.531, 1.196, 16.076], [-7.125, 3.948, 16.002], [-9.332, 2.636, 16.135], [-4.69, 5.479, 16.008], [-11.543, 3.905, 16.038], [-4.687, 2.65, 16.084], [-7.03, 1.202, 16.096], [-2.011, 2.697, 16.212], [-5.559, 4.031, 18.054], [-3.353, 5.44, 18.213], [-7.771, 2.596, 18.204], [-10.15, 1.177, 18.21], [-1.095, 1.233, 18.213], [-7.817, 5.402, 18.186], [-5.535, 1.203, 18.187], [-10.168, 4.032, 18.199], [-1.108, 4.018, 18.239], [-3.399, 2.611, 18.271], [-6.9, 3.987, 20.259], [-4.201, 4.052, 20.222], [-9.269, 2.585, 20.279], [-11.543, 1.243, 20.398], [-1.943, 5.458, 20.372], [-9.263, 5.404, 20.339], [-6.87, 1.206, 20.346], [-11.544, 4.026, 20.375], [-1.971, 2.656, 20.376], [-4.209, 1.292, 20.385]]}}, {"contact_face": "(0001)", "contact_strains_percent": [3.1, -3.3], "area_angstrom2": 65.6, "formula": "As21Ga37P18Zn57", "electron_barrier_eV": 1.19, "hole_barrier_eV": 0.62, "interface_energy_J_per_m2": 0.73, "rough_electron_barriers_at_the_semiconductors_upper_and_lower_faces_from_the_field_in_its_middle_eV": [1.08, 1.29], "k_mesh": [4, 4, 1], "largest_force_eV_per_angstrom": 0.098, "relaxation_settled": true, "thickest_mixed_layer_angstrom": 0.7, "contact_atoms": 57, "contact_atoms_over_3.6_angstrom_from_the_semiconductors": 41, "structure_from_the_learned_potential": {"lattice_angstrom": [[3.93, 5.561, 0.0], [-7.861, 5.561, 0.0], [-0.618, 2.738, 38.599]], "species": ["Zn", "Zn", "Zn", "Zn", "Zn", "Zn", "Zn", "Zn", "Zn", "Zn", "Zn", "Zn", "Zn", "Zn", "Zn", "As", "Zn", "Ga", "As", "As", "Zn", "P", "P", "P", "Ga", "Ga", "Ga", "Ga", "Ga", "Ga", "As", "As", "As", "Ga", "P", "Ga", "P", "Ga", "P", "As", "Ga", "As", "Ga", "As", "Ga", "Ga", "P", "Ga", "P", "Ga", "P", "As", "Ga", "As", "Ga", "As", "Ga", "Ga", "P", "Ga", "P", "Ga", "P", "As", "Ga", "As", "Ga", "As", "Ga", "Ga", "P", "Ga", "P", "Ga", "P", "As", "As", "As", "Ga", "Ga", "Ga", "Ga", "Ga", "Ga", "P", "P", "P", "Ga", "As", "Ga", "As", "Ga", "As", "Zn", "Zn", "Zn", "Zn", "Zn", "Zn", "Zn", "Zn", "Zn", "Zn", "Zn", "Zn", "Zn", "Zn", "Zn", "Zn", "Zn", "Zn", "Zn", "Zn", "Zn", "Zn", "Zn", "Zn", "Zn", "Zn", "Zn", "Zn", "Zn", "Zn", "Zn", "Zn", "Zn", "Zn", "Zn", "Zn", "Zn", "Zn", "Zn", "Zn"], "cartesian_positions_angstrom": [[-4.698, 5.612, -15.786], [-2.967, 3.688, -15.798], [0.277, 6.79, -15.772], [-1.54, 2.072, -14.499], [2.12, 4.551, -15.601], [-7.187, 5.124, -15.677], [-4.083, 8.132, -15.314], [-0.425, 4.3, -15.39], [-1.55, 8.718, -15.525], [-2.247, 6.29, -15.291], [-6.67, 7.807, -14.646], [3.675, 5.87, -13.426], [-2.001, 4.484, -13.388], [0.98, 5.786, -13.484], [-5.354, 6.162, -13.354], [-4.035, 4.551, -12.095], [-1.792, 2.343, -11.921], [-5.954, 8.217, -11.857], [-3.969, 9.693, -11.832], [0.015, 4.276, -11.832], [-1.869, 8.597, -11.466], [-1.922, 6.974, -9.825], [-5.935, 6.958, -9.817], [1.972, 6.958, -9.808], [-3.913, 5.678, -9.902], [-3.958, 11.124, -9.816], [0.018, 5.621, -9.775], [-1.945, 8.292, -7.85], [-5.9, 8.285, -7.847], [-1.967, 2.755, -7.865], [-3.927, 4.198, -7.929], [-3.928, 9.707, -7.846], [0.007, 4.165, -7.841], [-3.925, 5.598, -5.925], [-1.96, 6.95, -5.887], [-0.004, 0.042, -5.901], [-5.896, 6.938, -5.886], [0.005, 5.613, -5.892], [1.965, 6.958, -5.9], [-3.93, 4.171, -3.931], [-1.965, 8.293, -3.931], [-3.93, 9.732, -3.931], [-5.896, 8.293, -3.931], [0.0, 4.171, -3.931], [-1.965, 2.732, -3.931], [-3.93, 5.61, -1.965], [-1.965, 6.951, -1.965], [0.0, 0.049, -1.965], [-5.896, 6.951, -1.965], [0.0, 5.61, -1.965], [1.965, 6.951, -1.965], [-3.93, 4.171, 0.0], [-1.965, 8.293, 0.0], [-3.93, 9.732, 0.0], [-5.896, 8.293, 0.0], [0.0, 4.171, 0.0], [-1.965, 2.732, 0.0], [-3.93, 5.61, 1.965], [-1.965, 6.951, 1.965], [0.0, 0.049, 1.965], [-5.896, 6.951, 1.965], [0.0, 5.61, 1.965], [1.965, 6.951, 1.965], [-3.93, 4.171, 3.931], [-1.965, 8.293, 3.931], [-3.93, 9.732, 3.931], [-5.896, 8.293, 3.931], [0.0, 4.171, 3.931], [-1.965, 2.732, 3.931], [-3.931, 5.604, 5.899], [-1.967, 6.953, 5.907], [-0.008, 0.034, 5.902], [-5.906, 6.938, 5.884], [-0.006, 5.604, 5.901], [1.963, 6.945, 5.888], [-3.926, 4.176, 7.872], [-3.948, 9.701, 7.867], [-0.007, 4.176, 7.88], [-1.966, 2.738, 7.834], [-5.92, 8.276, 7.84], [-1.96, 8.299, 7.876], [-3.96, 11.142, 9.819], [-3.92, 5.617, 9.838], [-0.009, 5.658, 9.822], [-5.923, 6.898, 9.776], [1.971, 6.956, 9.797], [-1.973, 6.982, 9.871], [-1.963, 2.754, 11.714], [-3.905, 4.218, 11.818], [-5.966, 8.209, 11.717], [-4.007, 9.672, 11.815], [-1.922, 8.276, 11.878], [0.013, 4.246, 11.836], [-3.626, 5.38, 13.9], [-0.156, 2.286, 13.626], [1.4, 7.092, 13.856], [-5.843, 6.67, 13.739], [-4.264, 10.814, 13.926], [-3.546, 7.981, 13.998], [-1.158, 7.145, 14.094], [0.042, 4.928, 14.265], [-5.795, 4.362, 14.961], [1.415, 3.167, 15.7], [0.37, 8.822, 15.644], [-2.059, 5.458, 15.873], [1.96, 5.684, 15.851], [-1.111, 3.02, 15.941], [-7.314, 6.369, 16.116], [-4.687, 6.691, 16.037], [-4.036, 9.358, 16.228], [-1.865, 7.885, 16.528], [-1.797, 4.184, 18.246], [-2.568, 1.724, 17.819], [0.676, 4.782, 17.891], [-3.387, 6.274, 18.152], [-4.31, 3.666, 18.306], [-0.933, 6.604, 18.688], [-5.365, 8.436, 18.322], [-5.895, 5.807, 18.252], [-2.883, 8.914, 18.608], [0.006, 2.329, 18.352], [3.286, 5.386, 18.302], [-0.614, 5.27, 21.304], [-1.393, 2.864, 20.732], [1.75, 5.892, 20.402], [-2.394, 7.376, 20.737], [-3.072, 4.847, 20.484], [0.084, 7.856, 20.767], [-4.28, 9.512, 20.758], [-4.911, 6.933, 20.487], [-5.663, 4.412, 20.656], [1.072, 3.421, 20.653], [-7.464, 6.409, 20.614]]}, "structure_relaxed_in_r2scan": {"lattice_angstrom": [[3.93, 5.561, 0.0], [-7.861, 5.561, 0.0], [-0.604, 2.78, 38.746]], "species": ["Zn", "Zn", "Zn", "Zn", "Zn", "Zn", "Zn", "Zn", "Zn", "Zn", "Zn", "Zn", "Zn", "Zn", "Zn", "As", "Zn", "Ga", "As", "As", "Zn", "P", "P", "P", "Ga", "Ga", "Ga", "Ga", "Ga", "Ga", "As", "As", "As", "Ga", "P", "Ga", "P", "Ga", "P", "As", "Ga", "As", "Ga", "As", "Ga", "Ga", "P", "Ga", "P", "Ga", "P", "As", "Ga", "As", "Ga", "As", "Ga", "Ga", "P", "Ga", "P", "Ga", "P", "As", "Ga", "As", "Ga", "As", "Ga", "Ga", "P", "Ga", "P", "Ga", "P", "As", "As", "As", "Ga", "Ga", "Ga", "Ga", "Ga", "Ga", "P", "P", "P", "Ga", "As", "Ga", "As", "Ga", "As", "Zn", "Zn", "Zn", "Zn", "Zn", "Zn", "Zn", "Zn", "Zn", "Zn", "Zn", "Zn", "Zn", "Zn", "Zn", "Zn", "Zn", "Zn", "Zn", "Zn", "Zn", "Zn", "Zn", "Zn", "Zn", "Zn", "Zn", "Zn", "Zn", "Zn", "Zn", "Zn", "Zn", "Zn", "Zn", "Zn", "Zn", "Zn", "Zn", "Zn"], "cartesian_positions_angstrom": [[-4.724, 5.584, -15.776], [-3.023, 3.666, -15.738], [0.237, 6.753, -15.705], [-1.55, 2.074, -14.456], [2.122, 4.55, -15.577], [-7.175, 4.999, -15.765], [-4.102, 8.089, -15.22], [-0.428, 4.194, -15.51], [-1.587, 8.649, -15.478], [-2.254, 6.22, -15.321], [-6.73, 7.837, -14.593], [3.74, 5.789, -13.569], [-1.968, 4.494, -13.383], [1.014, 5.718, -13.454], [-5.344, 6.226, -13.354], [-4.05, 4.591, -12.117], [-1.804, 2.353, -11.903], [-5.93, 8.244, -11.818], [-3.962, 9.733, -11.826], [0.005, 4.266, -11.78], [-1.861, 8.609, -11.453], [-1.929, 6.987, -9.812], [-5.933, 6.967, -9.794], [1.962, 6.965, -9.794], [-3.918, 5.691, -9.912], [-3.961, 11.152, -9.814], [0.007, 5.642, -9.759], [-1.948, 8.302, -7.844], [-5.903, 8.295, -7.836], [-1.974, 2.764, -7.858], [-3.93, 4.212, -7.93], [-3.929, 9.722, -7.848], [0.002, 4.176, -7.831], [-3.927, 5.604, -5.92], [-1.963, 6.959, -5.887], [-0.008, 0.051, -5.897], [-5.896, 6.944, -5.885], [0.001, 5.621, -5.883], [1.962, 6.966, -5.899], [-3.93, 4.171, -3.931], [-1.965, 8.293, -3.931], [-3.93, 9.732, -3.931], [-5.896, 8.293, -3.931], [0.0, 4.171, -3.931], [-1.965, 2.732, -3.931], [-3.93, 5.61, -1.965], [-1.965, 6.951, -1.965], [0.0, 0.049, -1.965], [-5.896, 6.951, -1.965], [0.0, 5.61, -1.965], [1.965, 6.951, -1.965], [-3.93, 4.171, 0.0], [-1.965, 8.293, 0.0], [-3.93, 9.732, 0.0], [-5.896, 8.293, 0.0], [0.0, 4.171, 0.0], [-1.965, 2.732, 0.0], [-3.93, 5.61, 1.965], [-1.965, 6.951, 1.965], [0.0, 0.049, 1.965], [-5.896, 6.951, 1.965], [0.0, 5.61, 1.965], [1.965, 6.951, 1.965], [-3.93, 4.171, 3.931], [-1.965, 8.293, 3.931], [-3.93, 9.732, 3.931], [-5.896, 8.293, 3.931], [0.0, 4.171, 3.931], [-1.965, 2.732, 3.931], [-3.926, 5.608, 5.894], [-1.96, 6.954, 5.9], [-0.004, 0.039, 5.891], [-5.9, 6.941, 5.88], [-0.0, 5.606, 5.897], [1.968, 6.948, 5.885], [-3.918, 4.179, 7.86], [-3.938, 9.701, 7.84], [0.001, 4.176, 7.875], [-1.961, 2.736, 7.834], [-5.911, 8.278, 7.833], [-1.952, 8.299, 7.866], [-3.943, 11.143, 9.781], [-3.905, 5.623, 9.819], [-0.002, 5.661, 9.811], [-5.912, 6.899, 9.759], [1.984, 6.946, 9.781], [-1.961, 6.984, 9.846], [-1.943, 2.732, 11.719], [-3.881, 4.215, 11.787], [-5.965, 8.222, 11.701], [-3.981, 9.663, 11.751], [-1.901, 8.278, 11.864], [0.009, 4.242, 11.824], [-3.7, 5.358, 13.884], [-0.156, 2.302, 13.664], [1.395, 7.094, 13.902], [-5.838, 6.705, 13.724], [-4.317, 10.856, 13.803], [-3.541, 7.959, 13.99], [-1.151, 7.15, 14.096], [0.047, 4.924, 14.253], [-5.843, 4.374, 14.911], [1.357, 3.175, 15.802], [0.331, 8.834, 15.564], [-2.087, 5.436, 15.802], [1.961, 5.647, 15.829], [-1.172, 2.975, 15.941], [-7.314, 6.333, 16.011], [-4.688, 6.667, 16.032], [-4.067, 9.347, 16.186], [-1.906, 7.879, 16.499], [-1.776, 4.234, 18.241], [-2.554, 1.75, 17.832], [0.724, 4.815, 18.035], [-3.411, 6.241, 18.169], [-4.296, 3.707, 18.299], [-0.954, 6.708, 18.636], [-5.355, 8.396, 18.357], [-5.944, 5.814, 18.309], [-2.884, 8.877, 18.605], [-0.003, 2.354, 18.336], [3.274, 5.394, 18.268], [-0.615, 5.329, 21.019], [-1.355, 2.863, 20.842], [1.826, 5.894, 20.515], [-2.401, 7.37, 20.828], [-3.08, 4.813, 20.607], [0.112, 7.862, 20.884], [-4.244, 9.501, 20.845], [-4.901, 6.887, 20.634], [-5.64, 4.383, 20.715], [1.108, 3.436, 20.784], [-7.437, 6.42, 20.595]]}}, {"contact_face": "(0001)", "contact_strains_percent": [3.1, -3.3], "area_angstrom2": 65.6, "formula": "As21Ga38P18Zn58", "electron_barrier_eV": 1.25, "hole_barrier_eV": 0.55, "interface_energy_J_per_m2": 0.75, "rough_electron_barriers_at_the_semiconductors_upper_and_lower_faces_from_the_field_in_its_middle_eV": [1.35, 1.16], "k_mesh": [4, 4, 1], "largest_force_eV_per_angstrom": 0.035, "relaxation_settled": true, "thickest_mixed_layer_angstrom": 0.4, "contact_atoms": 58, "contact_atoms_over_3.6_angstrom_from_the_semiconductors": 43, "structure_from_the_learned_potential": {"lattice_angstrom": [[3.93, 5.561, 0.0], [-7.861, 5.561, 0.0], [-5.601, 0.185, 38.942]], "species": ["Zn", "Zn", "Zn", "Zn", "Zn", "Zn", "Zn", "Zn", "Zn", "Zn", "Zn", "Zn", "Zn", "Zn", "Zn", "Zn", "Zn", "Zn", "As", "As", "Ga", "Ga", "Ga", "As", "P", "P", "P", "Ga", "Ga", "Ga", "Ga", "Ga", "Ga", "As", "As", "As", "Ga", "P", "Ga", "P", "Ga", "P", "As", "Ga", "As", "Ga", "As", "Ga", "Ga", "P", "Ga", "P", "Ga", "P", "As", "Ga", "As", "Ga", "As", "Ga", "Ga", "P", "Ga", "P", "Ga", "P", "As", "Ga", "As", "Ga", "As", "Ga", "Ga", "P", "Ga", "P", "Ga", "P", "As", "As", "As", "Ga", "Ga", "Ga", "Ga", "Ga", "P", "Ga", "P", "P", "Zn", "Ga", "As", "Ga", "As", "As", "Zn", "Zn", "Zn", "Zn", "Zn", "Zn", "Zn", "Zn", "Zn", "Zn", "Zn", "Zn", "Zn", "Zn", "Zn", "Zn", "Zn", "Zn", "Zn", "Zn", "Zn", "Zn", "Zn", "Zn", "Zn", "Zn", "Zn", "Zn", "Zn", "Zn", "Zn", "Zn", "Zn", "Zn", "Zn", "Zn", "Zn", "Zn", "Zn"], "cartesian_positions_angstrom": [[-2.448, 8.145, -16.211], [0.143, 7.016, -16.11], [0.521, 4.425, -16.275], [0.765, 1.883, -16.192], [-4.652, 6.432, -16.134], [-2.121, 5.536, -16.051], [2.565, 5.982, -15.803], [-4.211, 3.939, -15.984], [-1.638, 2.998, -15.868], [-5.0, 9.015, -15.816], [-6.754, 4.918, -15.218], [-1.332, 7.285, -13.983], [-0.676, 4.861, -14.065], [1.205, 6.942, -13.788], [-5.828, 6.951, -13.923], [-3.646, 8.19, -13.795], [-3.487, 5.564, -13.829], [-0.333, 0.691, -13.323], [-3.832, 4.184, -11.876], [-0.015, 4.141, -11.874], [-1.912, 2.589, -11.756], [-5.926, 8.253, -11.802], [-1.949, 8.429, -11.764], [-4.002, 9.849, -11.798], [-1.959, 7.0, -9.868], [-5.874, 6.95, -9.822], [1.96, 6.925, -9.755], [-0.018, 5.613, -9.892], [-3.897, 5.614, -9.881], [-3.918, 11.188, -9.74], [-1.938, 8.297, -7.861], [-1.971, 2.74, -7.826], [-5.898, 8.3, -7.859], [-0.008, 4.175, -7.905], [-3.918, 4.192, -7.891], [-3.916, 9.71, -7.832], [-3.93, 5.608, -5.905], [-1.957, 6.948, -5.903], [0.005, 0.05, -5.886], [-5.895, 6.956, -5.897], [0.003, 5.595, -5.912], [1.965, 6.945, -5.883], [-3.93, 4.171, -3.931], [-1.965, 8.293, -3.931], [-3.93, 9.732, -3.931], [-5.896, 8.293, -3.931], [0.0, 4.171, -3.931], [-1.965, 2.732, -3.931], [-3.93, 5.61, -1.965], [-1.965, 6.951, -1.965], [0.0, 0.049, -1.965], [-5.896, 6.951, -1.965], [0.0, 5.61, -1.965], [1.965, 6.951, -1.965], [-3.93, 4.171, 0.0], [-1.965, 8.293, 0.0], [-3.93, 9.732, 0.0], [-5.896, 8.293, 0.0], [0.0, 4.171, 0.0], [-1.965, 2.732, 0.0], [-3.93, 5.61, 1.965], [-1.965, 6.951, 1.965], [0.0, 0.049, 1.965], [-5.896, 6.951, 1.965], [0.0, 5.61, 1.965], [1.965, 6.951, 1.965], [-3.93, 4.171, 3.931], [-1.965, 8.293, 3.931], [-3.93, 9.732, 3.931], [-5.896, 8.293, 3.931], [0.0, 4.171, 3.931], [-1.965, 2.732, 3.931], [-3.937, 5.593, 5.922], [-1.969, 6.939, 5.885], [-0.002, 0.046, 5.899], [-5.897, 6.949, 5.891], [-0.004, 5.596, 5.911], [1.958, 6.947, 5.882], [-3.918, 9.72, 7.853], [-0.008, 4.163, 7.882], [-3.953, 4.169, 7.906], [-1.985, 2.745, 7.829], [-5.894, 8.301, 7.852], [-1.964, 8.257, 7.859], [-3.93, 11.213, 9.767], [-0.032, 5.603, 9.856], [1.938, 6.941, 9.765], [-3.927, 5.594, 9.902], [-5.883, 6.975, 9.829], [-1.979, 6.959, 9.847], [-2.004, 8.515, 11.568], [-1.934, 2.666, 11.724], [-4.013, 9.885, 11.819], [-5.928, 8.314, 11.797], [-0.037, 4.175, 11.86], [-3.854, 4.204, 11.97], [-0.053, 0.61, 13.426], [-3.232, 5.743, 13.767], [-0.635, 5.448, 13.795], [1.498, 6.979, 13.793], [-3.486, 8.301, 13.829], [-5.595, 6.984, 13.866], [-1.025, 7.975, 13.921], [-2.603, 9.959, 15.543], [0.517, 4.007, 15.812], [2.563, 5.546, 15.743], [0.756, 1.458, 15.844], [-1.985, 5.132, 15.958], [0.167, 6.641, 15.938], [-4.91, 8.651, 15.959], [-1.593, 2.584, 16.073], [-4.06, 3.618, 15.949], [-4.506, 6.117, 16.004], [-3.0, 6.18, 18.31], [-3.349, 8.701, 18.205], [2.017, 4.21, 18.221], [-0.484, 5.218, 18.195], [-5.204, 4.662, 18.122], [-7.636, 5.675, 18.07], [1.696, 6.725, 18.292], [-0.937, 7.715, 18.06], [-5.489, 7.216, 18.217], [-0.084, 2.685, 18.255], [-2.604, 3.677, 18.317], [-2.04, 5.054, 20.886], [-2.453, 7.554, 20.602], [-4.936, 8.57, 20.574], [0.413, 4.076, 20.561], [-4.219, 3.526, 20.413], [-2.831, 10.08, 20.498], [2.56, 5.534, 20.542], [0.03, 6.566, 20.405], [-4.586, 6.042, 20.511], [0.769, 1.496, 20.51], [-1.75, 2.533, 20.658]]}, "structure_relaxed_in_r2scan": {"lattice_angstrom": [[3.93, 5.561, 0.0], [-7.861, 5.561, 0.0], [-5.546, 0.221, 39.255]], "species": ["Zn", "Zn", "Zn", "Zn", "Zn", "Zn", "Zn", "Zn", "Zn", "Zn", "Zn", "Zn", "Zn", "Zn", "Zn", "Zn", "Zn", "Zn", "As", "As", "Ga", "Ga", "Ga", "As", "P", "P", "P", "Ga", "Ga", "Ga", "Ga", "Ga", "Ga", "As", "As", "As", "Ga", "P", "Ga", "P", "Ga", "P", "As", "Ga", "As", "Ga", "As", "Ga", "Ga", "P", "Ga", "P", "Ga", "P", "As", "Ga", "As", "Ga", "As", "Ga", "Ga", "P", "Ga", "P", "Ga", "P", "As", "Ga", "As", "Ga", "As", "Ga", "Ga", "P", "Ga", "P", "Ga", "P", "As", "As", "As", "Ga", "Ga", "Ga", "Ga", "Ga", "P", "Ga", "P", "P", "Zn", "Ga", "As", "Ga", "As", "As", "Zn", "Zn", "Zn", "Zn", "Zn", "Zn", "Zn", "Zn", "Zn", "Zn", "Zn", "Zn", "Zn", "Zn", "Zn", "Zn", "Zn", "Zn", "Zn", "Zn", "Zn", "Zn", "Zn", "Zn", "Zn", "Zn", "Zn", "Zn", "Zn", "Zn", "Zn", "Zn", "Zn", "Zn", "Zn", "Zn", "Zn", "Zn", "Zn"], "cartesian_positions_angstrom": [[-2.394, 8.057, -16.262], [0.129, 6.972, -16.093], [0.468, 4.422, -16.305], [0.724, 1.897, -16.027], [-4.596, 6.426, -16.109], [-2.101, 5.496, -16.001], [2.559, 5.956, -15.871], [-4.194, 3.932, -16.145], [-1.674, 2.965, -15.93], [-5.004, 8.996, -15.987], [-6.783, 4.897, -15.371], [-1.314, 7.298, -13.937], [-0.686, 4.899, -14.003], [1.227, 6.93, -13.769], [-5.772, 6.888, -13.891], [-3.627, 8.261, -13.872], [-3.451, 5.596, -13.794], [-0.288, 0.689, -13.341], [-3.834, 4.228, -11.837], [-0.027, 4.108, -11.846], [-1.956, 2.596, -11.719], [-5.943, 8.22, -11.797], [-1.938, 8.441, -11.779], [-4.027, 9.833, -11.806], [-1.952, 7.025, -9.853], [-5.88, 6.937, -9.8], [1.948, 6.907, -9.733], [-0.034, 5.609, -9.884], [-3.884, 5.639, -9.849], [-3.921, 11.179, -9.737], [-1.934, 8.303, -7.852], [-1.974, 2.734, -7.819], [-5.902, 8.297, -7.855], [-0.012, 4.172, -7.897], [-3.913, 4.2, -7.872], [-3.919, 9.708, -7.825], [-3.925, 5.616, -5.894], [-1.953, 6.954, -5.895], [0.003, 0.052, -5.882], [-5.895, 6.957, -5.893], [-0.001, 5.595, -5.907], [1.963, 6.944, -5.878], [-3.93, 4.171, -3.931], [-1.965, 8.293, -3.931], [-3.93, 9.732, -3.931], [-5.896, 8.293, -3.931], [0.0, 4.171, -3.931], [-1.965, 2.732, -3.931], [-3.93, 5.61, -1.965], [-1.965, 6.951, -1.965], [0.0, 0.049, -1.965], [-5.896, 6.951, -1.965], [0.0, 5.61, -1.965], [1.965, 6.951, -1.965], [-3.93, 4.171, 0.0], [-1.965, 8.293, 0.0], [-3.93, 9.732, 0.0], [-5.896, 8.293, 0.0], [0.0, 4.171, 0.0], [-1.965, 2.732, 0.0], [-3.93, 5.61, 1.965], [-1.965, 6.951, 1.965], [0.0, 0.049, 1.965], [-5.896, 6.951, 1.965], [0.0, 5.61, 1.965], [1.965, 6.951, 1.965], [-3.93, 4.171, 3.931], [-1.965, 8.293, 3.931], [-3.93, 9.732, 3.931], [-5.896, 8.293, 3.931], [0.0, 4.171, 3.931], [-1.965, 2.732, 3.931], [-3.935, 5.6, 5.907], [-1.964, 6.938, 5.881], [0.0, 0.048, 5.884], [-5.896, 6.948, 5.883], [-0.001, 5.598, 5.897], [1.962, 6.942, 5.87], [-3.916, 9.707, 7.825], [-0.008, 4.16, 7.861], [-3.942, 4.17, 7.88], [-1.982, 2.74, 7.807], [-5.895, 8.293, 7.839], [-1.956, 8.257, 7.851], [-3.926, 11.204, 9.722], [-0.033, 5.61, 9.823], [1.941, 6.926, 9.722], [-3.901, 5.589, 9.877], [-5.873, 6.944, 9.791], [-1.969, 6.969, 9.835], [-2.002, 8.527, 11.576], [-1.94, 2.654, 11.681], [-4.039, 9.887, 11.788], [-5.936, 8.284, 11.756], [-0.033, 4.146, 11.785], [-3.853, 4.204, 11.942], [-0.138, 0.694, 13.313], [-3.168, 5.806, 13.652], [-0.568, 5.31, 13.783], [1.422, 7.022, 13.778], [-3.56, 8.336, 13.776], [-5.599, 6.851, 13.774], [-1.181, 7.772, 13.991], [-2.656, 10.018, 15.48], [0.493, 4.04, 15.864], [2.548, 5.582, 15.728], [0.736, 1.506, 15.743], [-2.035, 5.124, 15.864], [0.125, 6.624, 15.943], [-4.962, 8.673, 15.873], [-1.611, 2.583, 16.008], [-4.134, 3.576, 15.926], [-4.491, 6.115, 15.932], [-3.003, 6.203, 18.28], [-3.334, 8.72, 18.108], [2.023, 4.217, 18.193], [-0.472, 5.233, 18.252], [-5.207, 4.678, 18.129], [-7.629, 5.696, 18.13], [1.71, 6.754, 18.375], [-0.911, 7.735, 18.202], [-5.48, 7.234, 18.222], [-0.102, 2.699, 18.279], [-2.626, 3.697, 18.235], [-2.011, 5.084, 20.878], [-2.373, 7.604, 20.858], [-4.866, 8.596, 20.709], [0.455, 4.107, 20.82], [-4.164, 3.567, 20.604], [-2.773, 10.118, 20.682], [2.624, 5.559, 20.703], [0.083, 6.617, 20.558], [-4.538, 6.089, 20.662], [0.834, 1.537, 20.556], [-1.686, 2.552, 20.882]]}}, {"contact_face": "(0001)", "contact_strains_percent": [-0.3, -2.3], "area_angstrom2": 87.4, "formula": "As28Ga52P24Zn90", "electron_barrier_eV": 1.07, "hole_barrier_eV": 0.74, "interface_energy_J_per_m2": 0.85, "k_mesh": [4, 2, 1], "largest_force_eV_per_angstrom": 0.031, "relaxation_settled": true, "thickest_mixed_layer_angstrom": 0.0, "contact_atoms": 90, "contact_atoms_over_3.6_angstrom_from_the_semiconductors": 64, "structure_from_the_learned_potential": {"lattice_angstrom": [[-7.861, 0.0, 0.0], [-3.93, -11.122, 0.0], [-1.556, -3.975, 41.726]], "species": ["Zn", "Zn", "Zn", "Zn", "Zn", "Zn", "Zn", "Zn", "Zn", "Zn", "Zn", "Zn", "Zn", "Zn", "Zn", "Zn", "Zn", "Zn", "Zn", "Zn", "Zn", "Zn", "Zn", "Zn", "Zn", "Zn", "Zn", "Zn", "Zn", "Zn", "Ga", "As", "As", "Ga", "As", "As", "Ga", "Ga", "P", "P", "P", "P", "Ga", "Ga", "Ga", "Ga", "Ga", "Ga", "Ga", "Ga", "As", "As", "As", "As", "Ga", "P", "Ga", "P", "Ga", "P", "Ga", "P", "As", "Ga", "As", "Ga", "As", "Ga", "As", "Ga", "Ga", "P", "Ga", "P", "Ga", "P", "Ga", "P", "As", "Ga", "As", "Ga", "As", "Ga", "As", "Ga", "Ga", "P", "Ga", "P", "Ga", "P", "Ga", "P", "As", "Ga", "As", "Ga", "As", "Ga", "As", "Ga", "Ga", "P", "Ga", "P", "Ga", "P", "Ga", "P", "As", "As", "As", "As", "Ga", "Ga", "Ga", "Ga", "Ga", "Ga", "P", "Ga", "Ga", "P", "P", "P", "Ga", "As", "Ga", "As", "As", "As", "Ga", "Ga", "Zn", "Zn", "Zn", "Zn", "Zn", "Zn", "Zn", "Zn", "Zn", "Zn", "Zn", "Zn", "Zn", "Zn", "Zn", "Zn", "Zn", "Zn", "Zn", "Zn", "Zn", "Zn", "Zn", "Zn", "Zn", "Zn", "Zn", "Zn", "Zn", "Zn", "Zn", "Zn", "Zn", "Zn", "Zn", "Zn", "Zn", "Zn", "Zn", "Zn", "Zn", "Zn", "Zn", "Zn", "Zn", "Zn", "Zn", "Zn", "Zn", "Zn", "Zn", "Zn", "Zn", "Zn", "Zn", "Zn", "Zn", "Zn", "Zn", "Zn"], "cartesian_positions_angstrom": [[-1.933, -3.531, -17.378], [-9.794, -7.999, -17.353], [-8.443, -5.793, -17.195], [-3.273, -5.801, -17.315], [-5.85, -5.868, -17.325], [-5.865, -1.3, -17.287], [-3.242, -1.285, -17.128], [-0.61, -1.284, -17.065], [-5.861, -10.12, -17.041], [-7.144, -3.571, -17.152], [-4.58, -3.578, -17.093], [-11.112, -10.152, -17.11], [-8.46, -10.162, -17.077], [-7.195, -7.952, -16.49], [-4.504, -7.947, -16.481], [-9.813, -6.601, -14.981], [-1.944, -2.059, -14.882], [-8.5, -4.323, -14.844], [-3.232, -4.334, -14.858], [-4.567, -2.12, -14.734], [-7.165, -2.12, -14.734], [-5.87, 0.094, -14.844], [-5.865, -8.888, -14.281], [-8.513, -8.84, -14.3], [-3.218, -8.838, -14.273], [-5.868, -4.301, -14.116], [-4.539, -6.458, -14.207], [-7.192, -6.462, -14.218], [-3.277, 0.044, -13.994], [-0.596, 0.045, -14.002], [-5.88, -2.848, -11.971], [-3.935, -1.282, -11.89], [-7.837, -1.292, -11.896], [-9.818, -8.388, -11.824], [-3.926, -6.934, -11.83], [-7.862, -6.92, -11.84], [-5.898, -8.32, -11.586], [-1.958, -2.502, -11.357], [-5.886, -4.108, -9.897], [-9.818, -9.727, -9.852], [-1.958, -4.187, -9.775], [-5.89, -9.781, -9.77], [-3.959, -5.487, -9.855], [-7.816, -5.484, -9.858], [-3.948, 0.04, -9.821], [-7.83, 0.041, -9.83], [-5.891, -2.838, -7.872], [-9.82, -8.37, -7.884], [-5.889, -8.386, -7.836], [-1.959, -2.818, -7.804], [-3.931, -6.938, -7.886], [-7.848, -6.937, -7.89], [-3.933, -1.398, -7.857], [-7.848, -1.395, -7.862], [-7.853, -5.524, -5.901], [-9.824, -9.716, -5.913], [-3.934, -5.522, -5.9], [-5.894, -9.739, -5.886], [-7.866, -11.072, -5.895], [-5.894, -4.175, -5.905], [-3.921, -11.072, -5.896], [-1.963, -4.189, -5.878], [-7.861, -6.951, -3.931], [-9.826, -8.391, -3.931], [-3.93, -6.951, -3.931], [-5.896, -8.391, -3.931], [-3.93, -1.39, -3.931], [-5.896, -2.83, -3.931], [-7.861, -1.39, -3.931], [-1.965, -2.83, -3.931], [-7.861, -5.512, -1.965], [-9.826, -9.732, -1.965], [-3.93, -5.512, -1.965], [-5.896, -9.732, -1.965], [-7.861, -11.073, -1.965], [-5.896, -4.171, -1.965], [-3.93, -11.073, -1.965], [-1.965, -4.171, -1.965], [-7.861, -6.951, 0.0], [-9.826, -8.391, 0.0], [-3.93, -6.951, 0.0], [-5.896, -8.391, 0.0], [-3.93, -1.39, 0.0], [-5.896, -2.83, 0.0], [-7.861, -1.39, 0.0], [-1.965, -2.83, 0.0], [-7.861, -5.512, 1.965], [-9.826, -9.732, 1.965], [-3.93, -5.512, 1.965], [-5.896, -9.732, 1.965], [-7.861, -11.073, 1.965], [-5.896, -4.171, 1.965], [-3.93, -11.073, 1.965], [-1.965, -4.171, 1.965], [-7.861, -6.951, 3.931], [-9.826, -8.391, 3.931], [-3.93, -6.951, 3.931], [-5.896, -8.391, 3.931], [-3.93, -1.39, 3.931], [-5.896, -2.83, 3.931], [-7.861, -1.39, 3.931], [-1.965, -2.83, 3.931], [-7.87, -5.519, 5.902], [-9.828, -9.748, 5.894], [-3.929, -5.52, 5.901], [-5.902, -9.735, 5.897], [-7.86, -11.085, 5.905], [-5.898, -4.181, 5.88], [-3.938, -11.078, 5.896], [-1.97, -4.165, 5.911], [-3.926, -6.98, 7.854], [-7.877, -6.977, 7.858], [-7.862, -1.38, 7.871], [-3.94, -1.38, 7.894], [-5.902, -2.818, 7.82], [-1.968, -2.816, 7.882], [-5.903, -8.396, 7.865], [-9.83, -8.416, 7.861], [-3.921, -5.531, 9.797], [-7.884, -5.545, 9.818], [-5.904, -4.24, 9.726], [-7.866, 0.085, 9.822], [-3.947, 0.078, 9.86], [-1.972, -4.186, 9.845], [-5.906, -9.726, 9.846], [-9.838, -9.684, 9.892], [-5.903, -2.842, 11.576], [-7.846, -1.392, 11.773], [-1.983, -2.806, 11.783], [-4.001, -6.826, 11.846], [-3.972, -1.386, 11.838], [-7.803, -6.888, 11.857], [-5.873, -8.442, 11.854], [-9.855, -8.259, 11.839], [-7.32, -5.318, 13.816], [-4.677, -5.326, 13.811], [-4.773, -9.691, 14.001], [-9.939, -9.747, 14.018], [-7.301, -0.842, 14.128], [-4.68, -0.818, 14.195], [-7.274, -9.694, 14.227], [-8.65, -3.092, 14.292], [-5.999, -3.147, 14.378], [-3.367, -3.112, 14.346], [-8.633, -7.5, 14.532], [-2.055, -5.304, 14.66], [-3.395, -7.539, 14.592], [-5.999, -7.323, 14.872], [-2.007, -0.791, 14.791], [-11.38, -10.519, 16.356], [-7.407, -3.886, 16.599], [-8.739, -10.531, 16.649], [-7.417, -8.311, 16.836], [-4.822, -3.883, 16.799], [-3.526, -1.631, 16.726], [-4.775, -8.328, 16.992], [-2.15, -3.842, 16.951], [-6.13, -1.617, 17.077], [-3.504, -6.067, 16.909], [-8.697, -6.065, 17.149], [-10.026, -8.363, 17.078], [-0.83, -1.606, 17.115], [-6.091, -10.513, 17.151], [-6.1, -6.064, 17.359], [-7.419, -9.712, 19.347], [-10.005, -9.736, 19.789], [-4.768, -0.795, 19.267], [-4.742, -9.722, 19.449], [-7.369, -0.82, 19.454], [-6.021, -3.027, 19.754], [-2.135, -0.812, 19.571], [-8.687, -3.055, 19.39], [-7.39, -5.265, 19.557], [-3.47, -3.038, 19.157], [-2.146, -5.249, 19.613], [-8.701, -7.517, 19.473], [-4.755, -5.241, 19.541], [-3.466, -7.502, 19.353], [-6.084, -7.516, 19.8], [-7.428, -8.289, 22.051], [-10.026, -8.271, 22.089], [-8.719, -10.56, 22.133], [-4.787, -8.282, 22.037], [-11.355, -10.529, 22.035], [-6.088, -1.618, 22.157], [-6.124, -10.539, 22.017], [-0.9, -1.63, 22.007], [-7.453, -3.826, 21.859], [-3.523, -1.655, 21.663], [-2.192, -3.798, 22.356], [-8.74, -6.045, 22.057], [-4.79, -3.805, 22.284], [-3.486, -6.013, 21.853], [-6.094, -6.034, 22.164]]}, "structure_relaxed_in_r2scan": {"lattice_angstrom": [[-7.861, 0.0, 0.0], [-3.93, -11.122, 0.0], [-1.535, -3.956, 41.474]], "species": ["Zn", "Zn", "Zn", "Zn", "Zn", "Zn", "Zn", "Zn", "Zn", "Zn", "Zn", "Zn", "Zn", "Zn", "Zn", "Zn", "Zn", "Zn", "Zn", "Zn", "Zn", "Zn", "Zn", "Zn", "Zn", "Zn", "Zn", "Zn", "Zn", "Zn", "Ga", "As", "As", "Ga", "As", "As", "Ga", "Ga", "P", "P", "P", "P", "Ga", "Ga", "Ga", "Ga", "Ga", "Ga", "Ga", "Ga", "As", "As", "As", "As", "Ga", "P", "Ga", "P", "Ga", "P", "Ga", "P", "As", "Ga", "As", "Ga", "As", "Ga", "As", "Ga", "Ga", "P", "Ga", "P", "Ga", "P", "Ga", "P", "As", "Ga", "As", "Ga", "As", "Ga", "As", "Ga", "Ga", "P", "Ga", "P", "Ga", "P", "Ga", "P", "As", "Ga", "As", "Ga", "As", "Ga", "As", "Ga", "Ga", "P", "Ga", "P", "Ga", "P", "Ga", "P", "As", "As", "As", "As", "Ga", "Ga", "Ga", "Ga", "Ga", "Ga", "P", "Ga", "Ga", "P", "P", "P", "Ga", "As", "Ga", "As", "As", "As", "Ga", "Ga", "Zn", "Zn", "Zn", "Zn", "Zn", "Zn", "Zn", "Zn", "Zn", "Zn", "Zn", "Zn", "Zn", "Zn", "Zn", "Zn", "Zn", "Zn", "Zn", "Zn", "Zn", "Zn", "Zn", "Zn", "Zn", "Zn", "Zn", "Zn", "Zn", "Zn", "Zn", "Zn", "Zn", "Zn", "Zn", "Zn", "Zn", "Zn", "Zn", "Zn", "Zn", "Zn", "Zn", "Zn", "Zn", "Zn", "Zn", "Zn", "Zn", "Zn", "Zn", "Zn", "Zn", "Zn", "Zn", "Zn", "Zn", "Zn", "Zn", "Zn"], "cartesian_positions_angstrom": [[-1.916, -3.604, -17.248], [-9.775, -8.054, -17.084], [-8.43, -5.828, -17.086], [-3.274, -5.854, -17.274], [-5.846, -5.883, -17.298], [-5.864, -1.337, -17.242], [-3.226, -1.329, -17.235], [-0.618, -1.317, -17.153], [-5.852, -10.187, -17.107], [-7.137, -3.612, -17.191], [-4.578, -3.617, -17.135], [-11.132, -10.21, -17.071], [-8.433, -10.23, -17.017], [-7.153, -7.998, -16.625], [-4.537, -7.982, -16.583], [-9.837, -6.527, -14.897], [-1.945, -2.01, -14.895], [-8.49, -4.268, -14.863], [-3.251, -4.291, -14.864], [-4.549, -2.068, -14.889], [-7.185, -2.088, -14.862], [-5.888, 0.115, -14.83], [-5.877, -8.848, -14.356], [-8.503, -8.82, -14.403], [-3.236, -8.809, -14.394], [-5.881, -4.241, -14.139], [-4.546, -6.417, -14.232], [-7.196, -6.431, -14.287], [-3.285, 0.07, -13.936], [-0.59, 0.072, -13.97], [-5.87, -2.853, -11.993], [-3.947, -1.254, -11.88], [-7.817, -1.267, -11.9], [-9.819, -8.362, -11.826], [-3.948, -6.941, -11.842], [-7.851, -6.906, -11.876], [-5.912, -8.281, -11.453], [-1.953, -2.491, -11.402], [-5.888, -4.099, -9.891], [-9.819, -9.724, -9.856], [-1.961, -4.185, -9.802], [-5.896, -9.811, -9.723], [-3.97, -5.484, -9.863], [-7.814, -5.478, -9.873], [-3.961, 0.027, -9.81], [-7.822, 0.033, -9.829], [-5.892, -2.849, -7.865], [-9.823, -8.367, -7.89], [-5.892, -8.375, -7.823], [-1.962, -2.825, -7.826], [-3.931, -6.931, -7.888], [-7.853, -6.931, -7.895], [-3.939, -1.405, -7.846], [-7.846, -1.401, -7.859], [-7.856, -5.521, -5.902], [-9.825, -9.718, -5.914], [-3.931, -5.519, -5.9], [-5.894, -9.737, -5.883], [-7.867, -11.071, -5.894], [-5.894, -4.18, -5.894], [-3.922, -11.073, -5.899], [-1.963, -4.182, -5.884], [-7.861, -6.951, -3.931], [-9.826, -8.391, -3.931], [-3.93, -6.951, -3.931], [-5.896, -8.391, -3.931], [-3.93, -1.39, -3.931], [-5.896, -2.83, -3.931], [-7.861, -1.39, -3.931], [-1.965, -2.83, -3.931], [-7.861, -5.512, -1.965], [-9.826, -9.732, -1.965], [-3.93, -5.512, -1.965], [-5.896, -9.732, -1.965], [-7.861, -11.073, -1.965], [-5.896, -4.171, -1.965], [-3.93, -11.073, -1.965], [-1.965, -4.171, -1.965], [-7.861, -6.951, 0.0], [-9.826, -8.391, 0.0], [-3.93, -6.951, 0.0], [-5.896, -8.391, 0.0], [-3.93, -1.39, 0.0], [-5.896, -2.83, 0.0], [-7.861, -1.39, 0.0], [-1.965, -2.83, 0.0], [-7.861, -5.512, 1.965], [-9.826, -9.732, 1.965], [-3.93, -5.512, 1.965], [-5.896, -9.732, 1.965], [-7.861, -11.073, 1.965], [-5.896, -4.171, 1.965], [-3.93, -11.073, 1.965], [-1.965, -4.171, 1.965], [-7.861, -6.951, 3.931], [-9.826, -8.391, 3.931], [-3.93, -6.951, 3.931], [-5.896, -8.391, 3.931], [-3.93, -1.39, 3.931], [-5.896, -2.83, 3.931], [-7.861, -1.39, 3.931], [-1.965, -2.83, 3.931], [-7.871, -5.514, 5.904], [-9.824, -9.741, 5.902], [-3.922, -5.516, 5.9], [-5.898, -9.729, 5.901], [-7.857, -11.079, 5.908], [-5.896, -4.179, 5.873], [-3.934, -11.069, 5.895], [-1.967, -4.155, 5.914], [-3.922, -6.976, 7.85], [-7.872, -6.97, 7.862], [-7.856, -1.358, 7.879], [-3.934, -1.358, 7.911], [-5.897, -2.8, 7.796], [-1.962, -2.802, 7.892], [-5.901, -8.396, 7.881], [-9.825, -8.412, 7.882], [-3.892, -5.522, 9.79], [-7.891, -5.548, 9.834], [-5.897, -4.263, 9.671], [-7.846, 0.105, 9.848], [-3.953, 0.1, 9.903], [-1.958, -4.17, 9.844], [-5.897, -9.717, 9.873], [-9.835, -9.65, 9.933], [-5.882, -2.666, 11.313], [-7.853, -1.395, 11.79], [-1.966, -2.887, 11.866], [-3.987, -6.744, 11.866], [-3.937, -1.394, 11.877], [-7.78, -6.874, 11.894], [-5.814, -8.394, 11.872], [-9.866, -8.216, 11.924], [-7.371, -5.371, 13.877], [-4.649, -5.401, 13.918], [-4.829, -9.692, 14.036], [-9.959, -9.738, 14.095], [-7.355, -0.844, 14.161], [-4.695, -0.846, 14.234], [-7.351, -9.754, 14.631], [-8.669, -3.161, 14.336], [-6.043, -3.239, 14.463], [-3.42, -3.167, 14.538], [-8.658, -7.538, 14.686], [-2.122, -5.367, 14.822], [-3.45, -7.588, 14.835], [-6.036, -7.442, 14.855], [-2.019, -0.842, 14.789], [-11.378, -10.451, 16.427], [-7.383, -3.788, 17.046], [-8.773, -10.491, 16.912], [-7.397, -8.27, 17.029], [-4.795, -3.792, 17.107], [-3.505, -1.588, 16.8], [-4.774, -8.279, 17.132], [-2.136, -3.777, 16.95], [-6.128, -1.575, 16.595], [-3.48, -6.012, 17.111], [-8.676, -6.016, 17.094], [-10.033, -8.296, 17.142], [-0.792, -1.555, 17.097], [-6.08, -10.481, 17.035], [-6.075, -6.002, 17.155], [-7.403, -9.8, 19.395], [-10.016, -9.813, 19.528], [-4.801, -0.898, 19.194], [-4.757, -9.804, 19.398], [-7.377, -0.892, 19.526], [-6.076, -3.072, 19.625], [-2.149, -0.882, 19.477], [-8.706, -3.098, 19.413], [-7.4, -5.314, 19.462], [-3.456, -3.096, 19.376], [-2.155, -5.321, 19.546], [-8.708, -7.56, 19.469], [-4.778, -5.311, 19.514], [-3.469, -7.566, 19.529], [-6.094, -7.558, 19.582], [-7.398, -8.285, 21.872], [-10.007, -8.278, 21.863], [-8.71, -10.532, 21.915], [-4.779, -8.279, 21.891], [-11.323, -10.508, 21.869], [-6.067, -1.585, 22.059], [-6.093, -10.518, 21.799], [-0.866, -1.58, 22.017], [-7.409, -3.792, 21.87], [-3.488, -1.588, 21.709], [-2.157, -3.778, 21.908], [-8.708, -6.036, 21.932], [-4.766, -3.785, 21.947], [-3.462, -6.032, 21.874], [-6.089, -6.025, 21.934]]}}], "notes_on_the_results": {"notes": ["the search could add or remove atoms at the chemical potentials given, as if from a reservoir, and the interface energy includes what that gained; had the two crystals been their only source, with pure elements left over or the alloy's proportions shifted, the same cells would give 0.83 J/m², or less if those elements reacted in turn", "in cell 1 the thin contact has sheared, changed its structure or lost its order, as most atoms in its middle have left its crystal's sites, and the interface energy includes what that gained", "the learned potential has this contact's own cell up to 12% from r²SCAN's, so its choice of cells, and the strain energy that the interface energy rests on, are less sure"]}, "run_times": ["structure search with the learned potential PET-MAD, 4 runs (133 to 194 atoms): 672 to 950 s each on 16 vCPUs (AMD EPYC).", "r²SCAN relaxation in our DFT code, 3 runs (133 to 136 atoms): 155 to 254 s each on 16 vCPUs (AMD EPYC).", "r²SCAN single point in our DFT code (136 atoms): 993 s on 16 vCPUs (AMD EPYC).", "r²SCAN single point in our DFT code, 2 runs (133 to 135 atoms): 259 to 265 s each on 16 vCPUs (AMD EPYC).", "r²SCAN relaxation in our DFT code (194 atoms): 278 s on 60 vCPUs (Intel Xeon).", "r²SCAN single point in our DFT code (194 atoms): 153 s on 60 vCPUs (Intel Xeon)."]}